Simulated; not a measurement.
{"formula": "W2MoTe2Se4", "space_group": "P3m1", "property": "effective masses", "method": {"name": "r²SCAN+rVV10 without spin–orbit coupling or phonons, as the bare bands' conductivity masses, averaged over each edge's carriers at 300 K", "program": "The DFT code and BoltzTraP2 26.3.1", "known_error": "In our tests against HSE06 with spin–orbit coupling, r²SCAN's mean masses were 8% off for the electrons of 12 semiconductors and 13% off for the holes of nine, which were mostly too light."}, "notes": ["A carrier's mass is the harmonic mean over directions.", "The distance to the next band is the least at one k-point, among the states within 0.1 eV of the edge.", "Spin–orbit coupling on its heavy atoms can change the masses markedly.", "Values are capped at 50 mₑ. A heavier mass is only rough, and the interpolation's noise can make it far too light.", "The remaining notes are on the crystal's structure and ground state.", "Without spin–orbit coupling, a narrow gap in r²SCAN+rVV10 of a compound of Sb, Te, Hg or Tl can be too wide as well as too narrow."], "caution": "Some of these results are doubtful; see the notes after them.", "structure": {"cell": {"a": 3.372, "c": 20.933}, "sites": [["W", "1a", 0, 0, 0], ["W", "1b", "1/3", "2/3", 0.311], ["Mo", "1a", 0, 0, 0.6403], ["Te", "1b", "1/3", "2/3", 0.5514], ["Te", "1b", "1/3", "2/3", 0.7292], ["Se", "1a", 0, 0, 0.2327], ["Se", "1a", 0, 0, 0.3894], ["Se", "1b", "1/3", "2/3", 0.0784], ["Se", "1b", "1/3", "2/3", 0.9216]], "relaxed_in": "r²SCAN+rVV10", "starting_structure": "a calculated one from the Alexandria database"}, "values": {"electron_mass_mₑ": 0.5, "electron_masses_by_direction_mₑ": {"in the ab plane": 0.34, "along c": 8.4}, "electron_density_of_states_mass_mₑ": 2.0, "effective_density_of_conduction_states_at_300_K_per_cm3": 7.2e+19, "conduction_bottom_at": "K", "distance_to_the_next_conduction_band_eV": 0.0, "hole_mass_mₑ": 1.1, "hole_masses_by_direction_mₑ": {"in the ab plane": 0.73, "along c": "over 50"}, "hole_density_of_states_mass_mₑ": 3.0, "effective_density_of_valence_states_at_300_K_per_cm3": 1.3e+20, "valence_top_at": "L", "distance_to_the_next_valence_band_eV": 0.47}, "ground_state": {"method": "r²SCAN+rVV10", "program": "dft", "energy_above_hull_meV_per_atom": 40, "magnetic_order": "none"}, "notes_on_the_results": {"notes": ["Two bands meet at the conduction bottom, to within 5 meV.", "Holes, whose edge lies at L: 0.73 mₑ in the ab plane and 14000 along c, with a harmonic mean of 1.09. Their density-of-states mass, with all bands and valleys, is 3.05 mₑ. At the edge's own wavevector, the next band lies 1.00 eV lower. Among the states within 0.1 eV of the edge, that vertical distance falls to about 0.47 eV.", "With spin–orbit coupling the conduction bottom is at H, so the electrons' masses may differ from these.", "With spin–orbit coupling the valence top is at H, so the holes' masses may differ from these."]}, "run_times": {"this_property": ["r²SCAN+rVV10 single point with band energies, 3 runs (9 atoms, 144 k-points): from 12 s (bands at 2 k-points) to 19 s (bands at 38 k-points) on 4 vCPUs (AMD EPYC), summing to 48 s.", "r²SCAN+rVV10 single point with band energies, 4 runs (9 atoms, 144 k-points): from 16 s (bands at 175 k-points) to 36 s (bands at 320 k-points) on 16 vCPUs (AMD EPYC), summing to 1.7 min.", "BoltzTraP2, band interpolation and Boltzmann transport (9 atoms, 4 bands, 450 irreducible k-points): 28 s on 4 vCPUs (AMD EPYC).", "Together these used 33 vCPU-minutes."]}}